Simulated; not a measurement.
{"formula": "CuGeF6", "space_group": "P2_1/c", "property": "band gap and magnetic moments under pressure", "method": {"name": "r²SCAN, from cells of slightly less and more volume with the shape and atoms relaxed, at 0 K", "program": "dft", "known_error": "In our tests of r²SCAN on nine mostly stiff crystals without moments, the gap's dE/d ln V was on average 1.0 eV from the measured one and its dE/dP 7 meV per GPa, though a soft crystal's error per GPa can be many times that, and those tests say nothing of a magnet's slopes."}, "notes": ["The remaining notes are on the crystal's structure and ground state.", "r²SCAN can choose the wrong magnetic order, or give one to a crystal that really has none."], "caution": "Some of these results are doubtful; see the notes after them.", "structure": {"cell": {"a": 4.851, "b": 8.288, "c": 9.094, "beta": 95.29}, "sites": [["Cu", "4e", 0.2482, 0.0751, 0.2503], ["Ge", "4e", 0.2504, 0.7498, 0.4996], ["F", "4e", 0.0712, 0.2402, 0.1227], ["F", "4e", 0.1025, 0.6038, 0.1085], ["F", "4e", 0.1161, 0.5922, 0.6148], ["F", "4e", 0.3835, 0.592, 0.8841], ["F", "4e", 0.3973, 0.6037, 0.3902], ["F", "4e", 0.4286, 0.2402, 0.3787]], "relaxed_in": "r²SCAN", "starting_structure": "a calculated one from the Alexandria database"}, "values": {"gap_slope_with_pressure_meV_per_GPa": -13.6, "gap_slope_with_log_volume_eV": 0.64, "least_direct_gap_slope_with_log_volume_eV": null, "log_moment_slope_with_log_volume": 0.01, "hydrostatic_bulk_modulus_GPa": 47.2}, "ground_state": {"method": "r²SCAN", "program": "dft", "energy_above_hull_meV_per_atom": 11, "band_gap_eV": 1.16, "magnetic_order": "ferromagnetic", "kind_of_order_is_decided_in_this_method": false}, "notes_on_the_results": {"notes": ["With 2% less and more volume (steps of 0.02 in ln V), and the shape and atoms relaxed, in the same magnetic order, the pressure changes by +1.01 and −0.87 GPa, which is a bulk modulus of 47.2 GPa. Each 1% of volume changes a by 0.41%, b by 0.42% and c by 0.19%, and the angles too.", "The r²SCAN gap changes by −14 meV when squeezed and by +12 meV when stretched, so dE/d ln V is 0.64 eV and dE/dP is −13.6 meV per GPa.", "The least direct gap is given no slope, since the cell folds the bands of a smaller one.", "The integral of the spin density's size, which is 0.13 μB per atom, changes by −0.01% when squeezed and by +0.01% when stretched, so d ln m/d ln V is 0.01. The net moment doesn't change.", "A slope of under 1 eV in the volume is within the method's error, so even its sign is unsure.", "The remaining notes are on the crystal's structure and ground state.", "The crystal's structure is within 0.1 Å of space group C2/c.", "The crystal's relaxation began in space group P-31c with 16 atoms in the primitive cell, and didn't keep that symmetry.", "The crystal lies 11 meV per atom above another structure of this formula, one built by analogy with a form of CuSnF₆, in space group P-1.", "The magnetic order is undecided, since the lowest states are too close to rank with confidence.", "The gap depends on the order: in r²SCAN and on the same k-points, another state, with opposed spins and no net moment, has a gap that is 0.11 eV wider.", "Without a U, the gap in r²SCAN of a compound with moments on an open d shell can be several times too narrow."]}, "run_times": {"this_property": ["r²SCAN relaxation in a fixed cell, 7 runs (64 atoms, 54 k-points, spin-polarised): from 3.3 min (3 steps) to 9.9 min (5 steps) on 16 vCPUs (Intel Xeon), summing to 46 min.", "r²SCAN single point, 3 runs (32 atoms, 108 k-points, spin-polarised): 24 to 48 s each on 16 vCPUs, summing to 1.8 min.", "r²SCAN single point with band energies, 3 runs (32 atoms, 108 k-points, spin-polarised): from 36 s to 65 s (both of those: bands at 56 k-points) on 16 vCPUs, summing to 2.6 min.", "Together these used 13 vCPU-hours."]}}